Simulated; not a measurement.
{"property": "adsorption energy", "adsorbate": "C6H6", "adsorbate_name": "benzene", "adsorbate_formula": "C6H6", "surface": "α-cristobalite SiO₂(101) with 4.9 single silanols per nm²", "series": ["Adsorption of substituted benzenes on α-cristobalite SiO₂(101) with 4.9 single silanols per nm², changing the substituent", "Adsorption of aromatic rings on α-cristobalite SiO₂(101) with 4.9 single silanols per nm², changing the ring", "Adsorption of C6H6 on hydroxylated crystalline oxides, changing the oxide", "Adsorption of C6H6 on hydroxylated SiO₂, changing its form and face", "Adsorption of C6H6 on the metals, nitrides and oxides that meet in selective deposition, changing the surface"], "definition": "The energy of the slab with one adsorbate, less those of the relaxed clean slab and the free adsorbate, so that a negative one means binding. It has no zero-point, thermal or spin–orbit term.", "method": "Plane-wave PAW DFT, with a dipole correction and Gaussian smearing of 0.01 eV, extrapolated to none. r²SCAN+rVV10 relaxed the slabs at a cutoff of 570 eV with the Γ point. rev-vdW-DF2, RPBE-D3, HSE06-D3 and ωB97M-V are self-consistent single points on those structures, at 510 eV (570 for ωB97M-V). D3 is the dftd3 library's, with zero damping for RPBE and Becke–Johnson damping for HSE06. The free adsorbate is in a box, at Γ, relaxed from a conformer that the learned potential OrbMol chose. The DFT code's cutoffs are the middle of a smooth edge, and its single points have its search for lower electronic states. The slab's runs have no spin, and that with the adsorbate was tested for a magnetic state.", "slab": "The slab was cut from the bulk crystal, with two sheets of tetrahedra. Its lowest layers are held at the bulk's places, and their cut bonds are capped with H. Its top was annealed with the learned potential PET-MAD-S 1.6, and r²SCAN+rVV10 then chose among several forms. Its cell has 64 O, 32 Si and 16 H, and one adsorbate on one side, which is 0.61 per nm².", "search": "The learned potential PET-MAD with D3 and another learned potential proposed poses from 240 starts and 52 further moves. DFT took a few steps in 10 trials, and went on to relax 4. The search was for the whole molecule, and didn't look for its reactions, whose products may lie much lower. Starts were put in contact, so a barrier may lie between the gas and a structure here.", "known_errors": "Against 14 measured energies of small molecules on hydroxylated silica, r²SCAN+rVV10 failed our check. It missed them by 0.51 eV on average (95% of their mean), mostly binding too strongly, and changes between like cases by 0.30 eV (326%). The other methods' errors in the energies were 83% in rev-vdW-DF2, 78% in RPBE-D3, 101% in HSE06-D3 and 93% in ωB97M-V. All but one of those cases set a powder against the best site of a small patch of glass, which has deep hollows and strained Si. They leave out additions across a Si–O bond, by a rule made after the first results. On quartz, the one crystal, r²SCAN+rVV10's error was 5%. In 76 adsorptions of molecules on silicon and, less often, its oxide and nitride, mostly weak ones, the mean differences from our values corrected to CCSD(T) were 8% (0.05 eV) for r²SCAN+rVV10, 10% for rev-vdW-DF2, 12% for ωB97M-V, 15% for RPBE-D3 and 17% for HSE06-D3. In 70 random cases, two searches that were at least as thorough as this one differed by over 0.05 eV in five (by up to 1.2 eV, or about 50%), and in a sixth only one of them found a minimum with the molecule whole. So a lower structure is missed in a few per cent or more. In 25 cases, 1.3 to 2 times the area moved the energy by 0.02 eV on average (1%), and 0.19 at most. In 27 cases on nine crystalline faces, a slab half as thick again moved it by 0.01 eV on average (1%) and 0.08 at most, but on rutile TiO₂(110) the thickness moved it by up to 0.3 eV (12%).", "adsorption_energy_eV": {"r²SCAN+rVV10": -0.54, "rev-vdW-DF2": -0.47, "RPBE-D3": -0.52, "HSE06-D3": -0.6, "ωB97M-V": -0.57}, "agreement": "The 5 functionals agree on the sign. They span 0.13 eV, or 24% of r²SCAN+rVV10's value.", "log10_of_the_desorption_rate_per_s": {"about": "Only an estimate, which takes the binding energy for the barrier. Its prefactor of 1e16 per second is assumed, and could be off by two or three powers of ten. Each 0.1 eV of error in the energy is about another, and r²SCAN+rVV10 mostly binds too strongly, so the true rate is probably higher, and may lie outside the range. A reaction may come first.", "150 °C": {"r²SCAN+rVV10": 10, "range_over_the_functionals": [9, 10]}, "300 °C": {"r²SCAN+rVV10": 11, "range_over_the_functionals": [11, 12]}}, "in_r²SCAN+rVV10": {"geometry": {"about": "A bond here is a distance within 0.4 Å of the sum of two covalent radii, or 0.3 Å with H.", "binding": "No atom of it is within bonding distance of the surface, and it has no ordinary hydrogen bond.", "pair_that_comes_nearest_to_a_bond_ang": {"adsorbate C to surface H": 2.32}, "height_of_its_lowest_C_over_the_outermost_O_ang": 1.12, "largest_move_in_the_slab_but_for_H_ang": {"O": 0.32}, "shortest_distance_to_its_periodic_images_ang": 8.36}, "parts_of_the_energy_eV": {"straining_the_slab": 0.07, "straining_the_adsorbate": 0.0, "joining_the_two_in_those_shapes": -0.61}, "rVV10's_term_within_the_whole_eV": -0.26, "bader_charges_e": {"net_on_the_adsorbate's_atoms": 0.04}, "dipole_of_the_free_adsorbate_debye": 0.0, "shift_of_the_vacuum_level_on_adsorption_eV": -0.19, "structure": {"about": "In Å, from the slab's nearest atom, with z along the outward normal.", "cell_ang": [[12.857, 0.0, 0.0], [-2.052, 12.692, 0.0], [0.0, 0.0, 29.0]], "adsorbate": ["C -0.59 -2.23 1.09", "C 0.12 -1.33 1.90", "C -0.48 -0.15 2.33", "C -1.80 0.13 1.96", "C -2.50 -0.76 1.16", "C -1.89 -1.94 0.72", "H -0.11 -3.14 0.75", "H 1.14 -1.55 2.19", "H 0.07 0.54 2.95", "H -2.27 1.04 2.29", "H -3.52 -0.54 0.86", "H -2.44 -2.62 0.09"], "nearest_atoms_of_the_slab": ["H 0.00 0.00 0.00", "O -0.28 -4.11 -1.75", "O -4.00 -0.95 -1.77", "O -2.87 -4.25 -2.20", "H -5.34 -3.62 -0.36", "O -5.56 -2.68 -0.42", "O 0.17 0.46 -0.83", "O -1.89 -5.81 -0.41", "Si -1.55 -5.11 -1.84", "O -1.49 -0.80 -2.58", "O 0.86 -1.74 -2.23", "Si -5.27 -1.95 -1.85", "Si 0.76 -3.29 -2.68", "H -2.47 3.45 -0.43", "H 3.51 -0.36 -0.32", "Si -2.96 -0.16 -2.73", "O -2.83 1.39 -2.31", "Si 0.02 -0.35 -2.23", "H -4.22 -6.02 -0.42"]}}, "orbital_levels_from_the_vacuum_eV": {"about": "A thin slab's edges differ from a thick crystal's, and may be those of either face. An empty level within 1.2 eV of the vacuum is left out.", "r²SCAN+rVV10": {"clean_slab_over_the_whole_zone": {"highest_filled": -8.31, "lowest_empty": -1.59}, "free_adsorbate": {"highest_filled": -6.51}, "with_the_adsorbate_on_the_mesh": {"highest_filled": -6.92, "lowest_empty": -1.45, "shares_of_those_on_the_adsorbate": [0.96, 0.73]}}, "HSE06": {"clean_slab_over_the_whole_zone": {"highest_filled": -9.17, "lowest_empty": -1.4}, "free_adsorbate": {"highest_filled": -6.95}, "with_the_adsorbate_on_the_mesh": {"highest_filled": -7.34, "lowest_empty": -1.23, "shares_of_those_on_the_adsorbate": [0.96, 0.15]}}}, "runs_below": "They are those on the slab with its adsorbate, and any that ran out of memory. The references' had like inputs, and are left out with their warnings. The first steps were stopped after six on purpose, which the DFT code can call a failure.", "run_times": ["relaxations with a learned potential, and not DFT (124 atoms): 71 s on one shared H100.", "search for poses with the learned potential PET-MAD-S 1.6.0 and D3 (124 atoms): 1,346 s on 16 vCPUs (Intel Xeon).", "r²SCAN+rVV10 first steps from several poses in the DFT code, 3 runs (124 atoms): 122 to 267 s each on 8 vCPUs (AMD EPYC).", "r²SCAN+rVV10 relaxation, 4 runs (124 atoms): 27 to 234 s each on 8 vCPUs (AMD EPYC).", "r²SCAN+rVV10 single point, 2 runs (124 atoms): 153 to 263 s each on 8 vCPUs (AMD EPYC).", "rev-vdW-DF2 and RPBE single points (124 atoms): 26 s on 8 vCPUs (AMD EPYC).", "HSE06 single point (124 atoms): 16 s on one H100.", "ωB97M-V single point (124 atoms): 22 s on one H100."]}